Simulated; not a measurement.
{"formula": "Sc4GaAl3", "space_group": "R-3m", "property": "plasma frequency and Fermi velocity", "method": {"name": "r²SCAN", "program": "The DFT code and BoltzTraP2 26.3.1", "known_error": "In our tests on 28 metals, its plasma frequencies missed the measured ones by 13% in the median and were mostly too high, most of all in the magnets Fe and FeSn, at 1.7 and 2.6 times the measured."}, "notes": ["The sums over the Fermi surface are at 300 K, without spin–orbit coupling. The plasma frequency is Drude's, unscreened. All electrons are taken to have one mean free path λ, which isn't calculated. Correlations that make electrons heavier are left out."], "caution": "Some of these results are doubtful; see the notes after them.", "values": {"plasma_frequency_eV": 3.52, "rms_fermi_velocity_1e5_m_per_s": 4.96, "resistivity_times_mean_free_path_1e-16_ohm_m2": 21.5, "lowest_plasma_frequency_eV": 3.49, "highest_plasma_frequency_eV": 3.53, "resistivity_times_mean_free_path_along_best_axis_1e-16_ohm_m2": 21.4, "resistivity_times_mean_free_path_along_worst_axis_1e-16_ohm_m2": 21.7}, "structure": {"cell": {"a": 4.757, "c": 23.302}, "sites": [["Sc", "6c", 0, 0, 0.1232], ["Sc", "6c", 0, 0, 0.3733], ["Ga", "3a", 0, 0, 0], ["Al", "3b", 0, 0, 0.5], ["Al", "6c", 0, 0, 0.2476]], "relaxed_in": "r²SCAN", "starting_structure": "a calculated one from the Alexandria database"}, "ground_state": {"method": "r²SCAN", "program": "dft", "energy_above_hull_meV_per_atom": 34, "magnetic_order": "none"}, "notes_on_the_results": {"notes": ["The plasma frequency is 3.53 eV in the ab plane and 3.49 along c, with a root mean square of 3.52. On their own k-mesh, these sums have 0.37 states per eV and atom at the Fermi level.", "The resistivity times λ is 21.4 × 10⁻¹⁶ Ω m² in the ab plane and 21.7 along c, with a harmonic mean of 21.5.", "A check of the slopes at some points suggests that the interpolation makes the plasma frequency about 5% too low."]}, "run_times": {"this_property": ["r²SCAN single point with band energies, 2 runs (8 atoms, 256 k-points): 11 s (bands at 58 k-points) and 12 s (bands at 144 k-points) on 4 vCPUs (AMD EPYC).", "r²SCAN single point with band energies, 18 runs (8 atoms, 256 k-points): from 7 s (bands at 396 k-points) to 34 s (bands at 2,480 k-points) on 16 vCPUs (AMD EPYC), summing to 5.3 min.", "BoltzTraP2, band interpolation and Boltzmann transport, 5 runs (8 atoms, 5 bands): from 5 s (144 irreducible k-points) to 36 s (2,480 irreducible k-points) on 4 vCPUs, summing to 63 s.", "BoltzTraP2, band interpolation and Boltzmann transport, 2 runs (8 atoms, 5 bands): 3.0 min (6,944 irreducible k-points) and 21 min (14,928 irreducible k-points) on 32 vCPUs (AMD EPYC).", "Together these used 14 vCPU-hours."]}}